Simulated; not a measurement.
{"formula": "CaCo3(CO3)4", "space_group": "P1", "property": "dielectric response", "method": {"name": "r²SCAN+U (U = 2.3 eV on Co) finite displacements for the vibrations and the Born charges, by forces and Berry phases, and HSE06 perturbation theory for the electronic permittivity, at 0 K, in its magnetic order", "program": "dft", "known_error": "In our tests of this method on magnetic insulators in which HSE06 gave a value, most of them with a U, the electronic permittivity was typically 5% from the measured one (12 crystals, whose mean errors reached 10%), and the static one typically 7% (15, many measured at room temperature, whose mean errors reached 21%)."}, "notes": ["Perturbation theory here doesn't take r²SCAN with spin, so the electronic permittivity is HSE06's, on the same structure.", "The indices and the reflectance, at normal incidence, hold well below the gap and above the vibrations, and the polarisability is by Clausius and Mossotti's relation. A single permittivity is a mean over directions, and the single index and the reflectance follow from the mean electronic permittivity. The principal indices are listed lowest first, and the birefringence is their spread.", "Tensors have x along a and y in the plane of a and b, and a Born tensor is that of the atom at its site's listed position, with a row for each direction of the field. An element's sites are numbered in the structure's order.", "The listed frequencies are harmonic, at Γ and transverse, with each degenerate set given once. Stability away from Γ wasn't calculated.", "The static permittivity is for a cell that keeps its shape, so it leaves out any part from a piezoelectric strain.", "The remaining notes are on the crystal's structure and ground state.", "In our tests on oxides, the gap in r²SCAN with a U missed measured ones by 0.5 eV on average, and was about as often too wide as too narrow.", "r²SCAN+U can choose the wrong magnetic order, or give one to a crystal that really has none.", "With a U, an order of the d orbitals can distort a crystal far more than it really does."], "caution": "The crystal's structure or ground state is in some doubt; see the notes after the results.", "values": {"static_permittivity": 9.31, "electronic_permittivity": 3.03, "ionic_permittivity": 6.28, "refractive_index": 1.74, "principal_refractive_indices": [1.604, 1.803, 1.808], "birefringence": 0.204, "reflectance_below_the_gap": 0.073, "electronic_polarisability_Å3_per_formula_unit": 19.9, "static_permittivity_tensor": [[8.63, 0.71, 0.6], [0.71, 9.36, 0.66], [0.6, 0.66, 9.94]], "electronic_permittivity_tensor": [[3.13, -0.17, -0.22], [-0.17, 3.05, -0.26], [-0.22, -0.26, 2.91]], "born_charges_e": [{"site": "Ca", "mean": 2.46, "tensor": [[2.48, -0.02, -0.02], [-0.02, 2.46, -0.02], [-0.02, -0.02, 2.44]]}, {"site": "Co1", "mean": 2.42, "tensor": [[2.43, -0.02, -0.14], [0.02, 2.46, -0.04], [-0.1, -0.06, 2.36]]}, {"site": "Co2", "mean": 2.42, "tensor": [[2.44, -0.14, -0.06], [-0.1, 2.37, -0.09], [-0.01, -0.05, 2.45]]}, {"site": "Co3", "mean": 2.42, "tensor": [[2.47, 0.02, -0.02], [-0.01, 2.43, -0.14], [-0.05, -0.1, 2.35]]}, {"site": "C1", "mean": 2.39, "tensor": [[2.98, -0.79, -0.85], [-0.6, 2.19, -1.13], [-0.8, -1.32, 1.99]]}, {"site": "C2", "mean": 2.49, "tensor": [[3.0, -0.78, -1.04], [-0.79, 2.6, -1.31], [-1.01, -1.31, 1.86]]}, {"site": "C3", "mean": 2.39, "tensor": [[2.53, -0.71, -0.88], [-0.89, 2.58, -1.06], [-1.1, -1.07, 2.07]]}, {"site": "C4", "mean": 2.38, "tensor": [[2.93, -0.64, -1.01], [-0.66, 2.65, -1.2], [-0.84, -1.0, 1.56]]}, {"site": "O1", "mean": -1.58, "tensor": [[-0.99, 0.13, 0.19], [0.15, -1.81, 0.71], [0.11, 0.86, -1.94]]}, {"site": "O2", "mean": -1.66, "tensor": [[-2.26, 0.77, 0.12], [0.78, -1.87, 0.1], [0.13, 0.13, -0.85]]}, {"site": "O3", "mean": -1.58, "tensor": [[-2.27, 0.74, -0.03], [0.56, -1.6, 0.2], [-0.07, 0.22, -0.85]]}, {"site": "O4", "mean": -1.66, "tensor": [[-2.32, 0.79, 0.06], [0.78, -1.91, 0.06], [0.13, 0.13, -0.76]]}, {"site": "O5", "mean": -1.59, "tensor": [[-1.85, -0.03, 0.66], [-0.04, -0.95, 0.32], [0.82, 0.28, -1.97]]}, {"site": "O6", "mean": -1.62, "tensor": [[-0.96, 0.18, 0.18], [0.17, -2.16, 0.81], [0.14, 0.81, -1.73]]}, {"site": "O7", "mean": -1.65, "tensor": [[-0.92, 0.22, 0.23], [0.19, -2.27, 0.87], [0.2, 0.86, -1.77]]}, {"site": "O8", "mean": -1.59, "tensor": [[-1.92, 0.65, 0.17], [0.81, -1.97, -0.04], [0.2, 0, -0.88]]}, {"site": "O9", "mean": -1.66, "tensor": [[-2.28, -0.16, 0.8], [-0.12, -0.91, 0.45], [0.77, 0.38, -1.79]]}, {"site": "O10", "mean": -1.57, "tensor": [[-2.25, -0.22, 0.71], [-0.19, -1.01, 0.38], [0.53, 0.36, -1.45]]}, {"site": "O11", "mean": -1.64, "tensor": [[-2.24, -0.12, 0.74], [-0.13, -0.97, 0.38], [0.77, 0.34, -1.7]]}, {"site": "O12", "mean": -1.57, "tensor": [[-0.99, 0.14, 0.19], [0.12, -2.32, 0.75], [0.21, 0.56, -1.41]]}], "infrared_active_frequencies_cm-1": [49, 97, 106, 122, 124, 133, 143, 159, 162, 165, 178, 195, 198, 202, 209, 214, 220, 230, 252, 258, 260, 285, 298, 306, 310, 327, 334, 341, 343, 346, 360, 362, 389, 690, 691, 707, 710, 711, 722, 738, 746, 838, 851, 853, 860, 1103, 1107, 1110, 1120, 1412, 1413, 1428, 1439, 1445, 1463, 1490, 1491], "permittivity_that_each_adds": [1.65, 0.17, 0.09, 0.04, 0.05, 0.09, 0.24, 0.28, 0.2, 0.04, 0.02, 0.06, 0.15, 0.03, 0.03, 0.27, 0.44, 0.52, 0.0, 0.13, 0.11, 0.08, 0.03, 0.04, 0.13, 0.11, 0.2, 0.11, 0.22, 0.09, 0.07, 0.03, 0.0, 0.0, 0.0, 0.0, 0.0, 0.0, 0.0, 0.0, 0.0, 0.03, 0.0, 0.0, 0.01, 0.0, 0.0, 0.0, 0.0, 0.21, 0.18, 0.0, 0.02, 0.0, 0.0, 0.06, 0.05], "other_optical_frequencies_cm-1": [], "highest_polar_longitudinal_frequency_cm-1": 1607}, "structure": {"cell": {"a": 6.097, "b": 6.099, "c": 6.099, "alpha": 102.13, "beta": 102.98, "gamma": 103.73}, "sites": [["Ca", "1a", 0, 0, 0], ["Co", "1a", 0.4586, 0.0072, 0.5389], ["Co", "1a", 0.5341, 0.4643, 0.9921], ["Co", "1a", 0.993, 0.5451, 0.4528], ["C", "1a", 0.0398, 0.5043, 0.9533], ["C", "1a", 0.4959, 0.5068, 0.4949], ["C", "1a", 0.4958, 0.9615, 0.0381], ["C", "1a", 0.9527, 0.0473, 0.4951], ["O", "1a", 0.0276, 0.6263, 0.8061], ["O", "1a", 0.0863, 0.912, 0.4891], ["O", "1a", 0.1827, 0.3816, 0.9748], ["O", "1a", 0.3616, 0.64, 0.4964], ["O", "1a", 0.3785, 0.9779, 0.1873], ["O", "1a", 0.4901, 0.0962, 0.9011], ["O", "1a", 0.4976, 0.3708, 0.6302], ["O", "1a", 0.6169, 0.8173, 0.0183], ["O", "1a", 0.6291, 0.5092, 0.3589], ["O", "1a", 0.8118, 0.0292, 0.622], ["O", "1a", 0.9027, 0.5081, 0.0864], ["O", "1a", 0.9663, 0.1936, 0.3721]], "relaxed_in": "r²SCAN+U (U = 2.3 eV on Co)", "starting_structure": "a calculated one from the Alexandria database"}, "ground_state": {"method": "r²SCAN+U", "program": "dft", "energy_above_hull_meV_per_atom": 23, "magnetic_order": "antiferromagnetic", "kind_of_order_is_decided_in_this_method": false}, "notes_on_the_results": {"notes": ["Of the 6.28 that the ions add to the mean permittivity, 1.65 comes from the vibration at 49 cm⁻¹ (kinetic energy 64% O, 22% Ca and 13% Co) and 0.52 from that at 230 cm⁻¹ (69% O, 15% Ca and 12% Co). The polar vibrations' mean frequency, weighted by what each adds and taken over inverse squares, is 88 cm⁻¹.", "The lowest optical vibration's kinetic energy is 64% O, 22% Ca and 13% Co, and the highest one's 73% C and 27% O.", "A comparison in PBEsol, with a U of 3.32 eV on Co, on the crystal relaxed again, gave no result. One of its runs stopped before its end. That relaxation, and any run in PBEsol with phonons or Berry phases, count in this record's times, but not in its values.", "The remaining notes are on the crystal's structure and ground state.", "The crystal's relaxation began in space group R32 with 20 atoms in the primitive cell, and didn't keep that symmetry.", "The magnetic order is undecided, since the lowest states are too close to rank with confidence.", "The gap depends on the order: in r²SCAN+U and on the same k-points, another state, with a net moment of 3.0 μB per formula unit, has a gap that is 0.16 eV narrower."]}, "run_times": {"this_property": ["r²SCAN+U finite-difference Γ-point phonons with their ground state (40 atoms, 24 k-points, spin-polarised): 2.4 h on 16 vCPUs (Intel Xeon).", "r²SCAN+U single point with Berry-phase polarisation, 121 runs (40 atoms, 32 k-points, spin-polarised): 21 s to 1.8 min each on 16 vCPUs, summing to 2.0 h.", "HSE06 single point (40 atoms, 9 k-points, spin-polarised): 20 min on 16 vCPUs (Intel Xeon).", "HSE06 DFPT permittivity and Born charges with their ground state (40 atoms, 9 k-points, further k-points of its own for the field's response, spin-polarised): 5.1 min on 32 vCPUs (AMD EPYC).", "PBEsol+U single point, 2 runs (40 atoms, 24 k-points, spin-polarised): 24 to 33 s each on 16 vCPUs (AMD EPYC).", "PBEsol+U search for the lowest filling of the orbitals (40 atoms, 9 k-points, spin-polarised, light settings): 4.8 min on 4 vCPUs (AMD EPYC).", "PBEsol+U relaxation, 2 runs (40 atoms, spin-polarised): 58 s (24 k-points, 7 steps) and 74 s (108 k-points, 2 steps) on 16 vCPUs (AMD EPYC).", "PBEsol+U single point with band energies, 2 runs (40 atoms, 108 k-points, spin-polarised): 86 s (bands at 48 k-points) and 2.2 min (bands at 107 k-points) on 16 vCPUs (AMD EPYC).", "PBEsol+U DFPT Γ-point phonons, permittivity and Born charges with their ground state, unfinished (40 atoms, 40 k-points, spin-polarised): 3.0 h on 16 vCPUs (AMD EPYC).", "Together these used 129 vCPU-hours."]}}